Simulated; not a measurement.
{"formula": "TlMoCl6", "space_group": "R-3m", "property": "refractive index and optical absorption", "method": {"name": "r²SCAN+U+rVV10 by independent particles, moved to HSE06's gap, without excitons, local fields, phonons or spin–orbit coupling", "program": "dft", "known_error": "We have no test on magnets, and in our tests on 54 other crystals with direct gaps over 1.2 eV, it missed the refractive index measured below the gap by 3% on average."}, "notes": ["In a magnet one shift for all transitions is crude, and those within an ion's own shell, which colour many such crystals, are missing. With Tl, spin–orbit coupling could lower the edge by anything from almost nothing to about 1.2 eV, and no value from this spectrum is corrected for that. If p, d or f levels of Tl form a band edge, spin–orbit coupling mixes them, which can brighten a weak or forbidden transition, though not one that parity forbids.", "Spin–orbit coupling, which is left out, may change the gap and this spectrum.", "The onsets share the error of HSE06's gap. In our one test on a magnet of a 4d or 5d metal HSE06's gap was about 2 eV wider than the measured one, and in 44 magnetic insulators of 3d metals it missed by 0.7 eV on average.", "Coordinates of k are in the reciprocal axes of the conventional cell.", "The remaining notes are on the crystal's structure and ground state.", "r²SCAN+U+rVV10 can choose the wrong magnetic order, or give one to a crystal that really has none."], "caution": "The crystal's structure or ground state is in some doubt; see the notes after the results.", "values": {"refractive_index_at_long_wavelengths": 2.42, "electronic_permittivity": 5.84, "refractive_index_at_589_nm": 2.76, "refractive_index_at_589_nm_by_polarisation": {"across c": 2.87, "along c": 2.53}, "birefringence_at_long_wavelengths": 0.011, "birefringence_at_589_nm": 0.342, "abbe_number": null, "onset_of_direct_absorption_at_1_per_μm_eV": 1.17, "onset_above_band_gap_eV": 0.13, "onset_of_direct_absorption_at_10_per_μm_eV": 2.0, "direct_absorption_at_589_nm_per_μm": 18, "efficiency_of_an_ideal_solar_cell_0.5_μm_thick_by_direct_absorption_percent": 27.7}, "structure": {"cell": {"a": 9.298, "c": 8.413}, "sites": [["Tl", "3a", 0, 0, 0], ["Mo", "3b", 0, 0, 0.5], ["Cl", "18h", 0.1184, 0.8816, 0.6605]], "relaxed_in": "r²SCAN+U+rVV10 (U = 2.7 eV on Mo)", "starting_structure": "a calculated one, made by putting other elements into a structure from the Materials Project or the Crystallography Open Database and relaxing it with the learned potential PET-OMat"}, "ground_state": {"method": "r²SCAN+U+rVV10", "program": "dft", "energy_above_hull_meV_per_atom": 113, "magnetic_order": "ferromagnetic", "kind_of_order_is_decided_in_this_method": false}, "notes_on_the_results": {"notes": ["Every transition is moved up by 0.38 eV, which makes the least direct gap 1.17 eV, as in HSE06. The band gap in HSE06 is 1.04 eV, and without phonons nothing is absorbed between the two.", "The transition across r²SCAN+U+rVV10's least direct gap, at a point near k = (0.01, 0.18, 0.84), is weak: its Kane energy 2|p|²/m is 0.06 eV, as a mean over polarisations (0.09 across c and 0.00 along c). No transition at that point up to 3.0 eV higher has a mean Kane energy of 1 eV.", "The polarisations' onsets lie close together: their spread, from where one reaches 1 per μm to where all do, is 0.05 eV.", "Up to 8 eV, the mean ε₂, smoothed by 0.1 eV, has 5 peaks, of which the lowest in energy and the most prominent are 1.5 at 1.4 eV, 4.2 at 3.1 eV, 4.5 at 5.5 eV and 5.9 at 6.6 eV.", "Light of 589 nm lies above the direct gap, so the index there is the real part of a complex one, which we haven't tested and which can change fast with the wavelength. The mean index doesn't rise from 656 nm to 486, where it is 2.76 and 2.29, so it has no Abbe number.", "Sunlight (AM1.5G) offers 46.3 mA/cm² above the band gap of 1.04 eV, of which a film 500 nm thick on a mirror, with no reflection at its front, absorbs 40.5 by direct transitions. With only the radiative loss of a perfect absorber with that gap, a film's efficiency would be 27.7%.", "The remaining notes are on the crystal's structure and ground state.", "The crystal's strongest bonds, judged by their lengths, formed chains before its relaxation, and now form a three-dimensional network.", "The crystal lies 113 meV per atom above another structure of this formula, one from our own calculations in space group R3.", "The magnetic order is undecided, since the lowest states are too close to rank with confidence.", "The gap depends on the order: in r²SCAN+U+rVV10 and on the same k-points, another state, with opposed spins and no net moment, has a gap that is 0.21 eV wider.", "The gap in r²SCAN+U+rVV10 may be too narrow, but a U on Mo or W can also open a gap in a crystal that is really a metal."]}, "run_times": {"this_property": ["HSE06 single point with band energies, 2 runs (8 atoms, 54 k-points, bands at 6 k-points, spin-polarised): 50 to 55 s each on 16 vCPUs (Intel Xeon).", "PBEsol+U single point, 2 runs (8 atoms, 3×3×3 k-mesh, spin-polarised): 6 to 7 s each on 4 vCPUs (Intel Xeon).", "PBEsol+U search for the lowest filling of the orbitals (8 atoms, 3×3×3 k-mesh, spin-polarised, light settings): 46 s on 4 vCPUs (Intel Xeon).", "r²SCAN+U+rVV10 single point with independent-particle optics (8 atoms, 256 k-points, 79 bands, k·p interpolation between the k-points, spin-polarised): 1.9 min on 4 vCPUs (Intel Xeon).", "r²SCAN+U+rVV10 single point with independent-particle optics (8 atoms, 256 k-points, 1 k-point for the optics, 18 empty bands, spin-polarised): 77 s on 4 vCPUs (Intel Xeon).", "Together these used 45 vCPU-minutes."]}}